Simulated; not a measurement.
{"formula": "AgHg2GaS4", "space_group": "I-42m", "property": "point defect", "of": {"defect": "Si on Ga's site"}, "method": {"name": "HSE06 supercell at one k-point, with the atoms held where r²SCAN left them after a search in PBEsol, and corrected for its size", "program": "VASP 6.6.1, with our DFT code for the band gap and the permittivities, and pydefect 0.10.1 for the correction", "known_error": "Twenty donors' levels were 0.13 eV from measured ones on average, but the eight deeper than 0.1 eV were 0.3 off and the worst 1.2."}, "notes": ["Only the nearest neighbours are listed, so longer bonds may be left out.", "A shallow level's depth isn't the hybrid's own, since the model takes its mass and permittivity from the study in r²SCAN.", "The remaining notes are on the crystal's structure and ground state.", "r²SCAN puts Cu's and Ag's filled d levels too high, so such a compound's gap is typically 0.6 to 1.1 eV too narrow, and can close."], "caution": "Some of these results are doubtful; see the notes after them.", "values": {"host_band_gap_eV": 1.19, "stable_charges": [1, 0], "transition_levels": [{"charges": "+1/0", "above_valence_band_eV": 1.19, "below_conduction_band_eV": 0.0, "kind": "shallow donor"}]}, "structure": {"cell": {"a": 5.841, "c": 11.124}, "sites": [["Ag", "2a", 0, 0, 0], ["Hg", "4d", 0, 0.5, 0.25], ["Ga", "2b", 0, 0, 0.5], ["S", "8i", 0.2304, 0.2304, 0.3856]], "relaxed_in": "r²SCAN", "starting_structure": "a calculated one, made by putting other elements into a structure from the Materials Project or the Crystallography Open Database and relaxing it with the learned potential PET-OMat"}, "ground_state": {"method": "r²SCAN", "program": "our DFT code", "energy_above_hull_meV_per_atom": 18, "magnetic_order": "none"}, "notes_on_the_results": {"notes": ["Charges from +1 to −1 were calculated, in a supercell of 48 atoms whose images lie 10.8 Å apart. There, at one mean-value k-point, away from Γ, VASP relaxed ten defect structures with PBEsol, and then, with r²SCAN, the best at each charge that the defect held. A relaxation stops, often at its first step in the second functional, once it is predicted to gain under 4 meV more in the first or 8 meV in the second, and that gain is counted. One that runs out of steps may have up to 50 meV left. The size correction (after Kumagai and Oba) uses a static permittivity of 13.5 to 19.1 by axis, from our DFT code's perturbation theory with r²SCAN. That functional gives this crystal a direct gap of only 0.53 eV, so the permittivity is a rough one, from a coarse k-mesh that avoids the points of high symmetry.", "VASP then ran HSE06 on two of the defect's structures and on the perfect cell, with the atoms held. Those are the states that were stable in r²SCAN or might become so, and the hybrid hasn't tested any other charge. The valence-band top is the perfect cell's highest level, moved by r²SCAN's step from its k-point to the true top, and the gap of 1.2 eV is HSE06's by our DFT code. These values leave out spin–orbit coupling, which hardly changes the ground state's gap.", "As the Fermi level rises through the gap, the defect's charge goes from +1 to 0. (+1/0) is shallow: no deeper state of its electron was found, and a hydrogen-like model with a calculated band mass of 0.11 free-electron masses binds it by under 0.01 eV. No negative state was found to be stable in the gap.", "Counting from the valence-band top, the study from r²SCAN's energies, in the same gap, has (+1/0) shallow, under 0.01 eV from the conduction-band bottom by a hydrogen-like model.", "At a charge of +1, it has 4 S at 2.15 Å, where Ga had 4 S at 2.29 Å.", "In HSE06 some of the charge is in a band at a charge of 0, so that state is left out.", "At a charge of −1 the extra electrons spread widely from each of the search's usual starting structures that settled in PBEsol, whose conduction band lies too low. So three distorted starting structures were relaxed again at a k-point where that band lies 0.64 eV higher. The lowest structure that kept those electrons localised was relaxed in r²SCAN at the usual k-point, and kept them there too.", "These further numbers aren't settled. A state at a charge of 0 isn't counted, since some of the charge is in a band. If it is counted, then by HSE06's own states, at +1 and 0, (+1/0) lies 0.84 eV inside the conduction band. The energy of so spread an electron depends on the cell. At its one k-point, the perfect crystal's lowest empty level lies 1.10 eV above the conduction-band bottom, and the electron gains up to 0.11 eV by exchange with itself."]}, "run_times": {"this_property": ["Our DFT code, HSE06 single point with band energies (8 atoms, 75 k-points, bands at 1 k-point): 32 s on 16 vCPUs (AMD EPYC).", "Our DFT code, r²SCAN single point with band energies (8 atoms, 5×5×5 k-mesh, bands at 4 k-points): 8 s on 4 vCPUs (AMD EPYC).", "Our DFT code, r²SCAN DFPT permittivity and Born charges with their ground state (8 atoms, 75 k-points): 8.0 min on 4 vCPUs (AMD EPYC).", "Our DFT code, r²SCAN DFPT Γ-point phonons with their ground state (8 atoms, 75 k-points): 7.8 min on 16 vCPUs (AMD EPYC).", "pydefect, finite-size charge corrections, 11 runs: 2 s each on 4 vCPUs, summing to 22 s.", "Its runs, timed or not, include those on the perfect crystal, and the semilocal search for the defect's structures."]}}